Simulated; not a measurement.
{"formula": "La4As2PSe", "space_group": "P2/m", "property": "electric field gradients and quadrupole couplings", "method": {"name": "r²SCAN+rVV10", "program": "dft", "known_error": "In our tests on 74 crystals, 83 quadrupole couplings of various elements lay typically 10% from the measured ones, and within 25% four times in five, though small ones can be far off."}, "notes": ["The gradients are for atoms at rest. Vzz is the tensor's principal value of largest size. A coupling is the size of eQVzz/h, for the isotope's tabulated quadrupole moment Q (Stone, IAEA, INDC(NDS)-0833, 2021). A site's number counts its element's sites in the structure's order."], "caution": "Some of these results are doubtful; see the notes after them.", "structure": {"cell": {"a": 7.482, "b": 4.326, "c": 7.5, "beta": 109.44}, "sites": [["La", "2m", 0.2516, 0, 0.7561], ["La", "2n", 0.2467, 0.5, 0.2425], ["As", "1a", 0, 0, 0], ["As", "1f", 0, 0.5, 0.5], ["P", "1e", 0.5, 0.5, 0], ["Se", "1g", 0.5, 0, 0.5]], "relaxed_in": "r²SCAN+rVV10", "starting_structure": "a calculated one from the Alexandria database"}, "values": {"sites": {"La1": {"Vzz_1e21_V_per_m2": 3.77, "asymmetry": 0.01, "isotope": "139La", "quadrupole_coupling_size_MHz": 18.8, "highest_NQR_line_MHz": 4.03}, "La2": {"Vzz_1e21_V_per_m2": -3.91, "asymmetry": 0.1, "isotope": "139La", "quadrupole_coupling_size_MHz": 19.5, "highest_NQR_line_MHz": 4.17}, "As1": {"Vzz_1e21_V_per_m2": 0.8, "asymmetry": 0.33, "Vzz_axis": "at 46° to its shortest bond (to La)", "isotope": "75As", "quadrupole_coupling_size_MHz": 6.01, "highest_NQR_line_MHz": 3.06}, "As2": {"Vzz_1e21_V_per_m2": 1.16, "asymmetry": 0.23, "Vzz_axis": "at 31° to its shortest bond (to La)", "isotope": "75As", "quadrupole_coupling_size_MHz": 8.75, "highest_NQR_line_MHz": 4.41}, "P": {"Vzz_1e21_V_per_m2": 0.41, "asymmetry": 0.73}, "Se": {"Vzz_1e21_V_per_m2": -1.07, "asymmetry": 1.0}}}, "ground_state": {"method": "r²SCAN+rVV10", "program": "dft", "energy_above_hull_meV_per_atom": 6, "magnetic_order": "none"}, "notes_on_the_results": {"notes": ["At As1, a coarser mesh of k-points changes the gradient by 5%.", "By Löwdin's projections, As1's p orbital along the axis of Vzz holds 1.32 electrons, and the two across it 1.32 each on average; As2's p orbital along the axis of Vzz holds 1.32 electrons, and the two across it 1.32 each on average. These counts move charge from anions to cations, so they compare only between sites with like neighbours, and to about 0.03 electron. In our tests an imbalance of under 0.2 electron followed the gradient poorly.", "At La1, La2, P and Se, a coarser mesh of k-points may change the gradient by up to a quarter, or by 0.04 × 10²¹ V/m² where it is small.", "Where the asymmetry is near 1, Vzz's sign and axis say little."]}, "run_times": {"this_property": ["r²SCAN+rVV10 single point with electric field gradients, 2 runs (8 atoms): 19 s (864 k-points) and 42 s (1,760 k-points) on 16 vCPUs (AMD EPYC).", "r²SCAN+rVV10 single point (8 atoms, 384 k-points): 19 s on 16 vCPUs (AMD EPYC).", "Together these used 21 vCPU-minutes."]}}